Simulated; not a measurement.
{"formula": "Pt2CuAu", "space_group": "R-3m", "property": "electric field gradients and quadrupole couplings", "method": {"name": "r²SCAN", "program": "dft", "known_error": "These runs use's own PAW data, which differ from the ground state's."}, "notes": ["The gradients are for atoms at rest. Vzz is the tensor's principal value of largest size. A coupling is the size of eQVzz/h, for the isotope's tabulated quadrupole moment Q (Stone, IAEA, INDC(NDS)-0833, 2021).", "Spin–orbit coupling is left out, which can move the gradients at and beside Pt and Au. In our tests it moved some heavy elements' by next to nothing, and Bi's in Bi₂Se₃ by over half.", "We haven't compared a gradient at Pt with measurement, so the known error doesn't cover it."], "caution": "Some of these results are doubtful; see the notes after them.", "values": {"sites": {"Pt": {"Vzz_1e21_V_per_m2": -3.32, "asymmetry": 0.0}, "Cu": {"Vzz_1e21_V_per_m2": -2.55, "asymmetry": 0.0, "isotope": "63Cu", "quadrupole_coupling_size_MHz": 13.5, "highest_NQR_line_MHz": 6.77}, "Au": {"Vzz_1e21_V_per_m2": 1.71, "asymmetry": 0.0, "Vzz_axis": "along c", "isotope": "197Au", "quadrupole_coupling_size_MHz": 22.6, "highest_NQR_line_MHz": 11.3}}}, "structure": {"cell": {"a": 2.771, "c": 27.074}, "sites": [["Pt", "6c", 0, 0, 0.2569], ["Cu", "3a", 0, 0, 0], ["Au", "3b", 0, 0, 0.5]], "relaxed_in": "r²SCAN", "starting_structure": "a calculated one from the Alexandria database"}, "ground_state": {"method": "r²SCAN", "program": "dft", "energy_above_hull_meV_per_atom": 33, "magnetic_order": "none"}, "notes_on_the_results": {"notes": ["By Löwdin's projections in the DFT code, Au's d orbitals hold 9.74 electrons, and dxy + dx²−y² − (dxz + dyz)/2 − dz² is 0.00, with z along the axis of Vzz. These counts move charge from anions to cations, so they compare only between sites with like neighbours, and to about 0.03 electron. A positive imbalance makes Vzz more positive, but uneven p orbitals, which aren't counted, often outweigh it.", "The gradient at Pt is what is left of large parts that cancel.", "The gradient at Au is less sure than the known error says. Those of linear gold(I) were 11 to 38% too small, and those of square-planar gold(III) up to 1.9 mm/s off, most of all where the measured one is near zero.", "At Pt and Cu, a coarser mesh of k-points may change the gradient by up to a quarter, or by 0.04 × 10²¹ V/m² where it is small."]}, "run_times": {"this_property": ["r²SCAN single point with electric field gradients (4 atoms, 16,000 k-points): 2.3 min on 4 vCPUs (Intel Xeon).", "r²SCAN single point with electric field gradients on a coarser k-mesh as a check (4 atoms, 6,912 k-points): 48 s on 4 vCPUs (Intel Xeon).", "r²SCAN single point (4 atoms, 3,456 k-points): 25 s on 4 vCPUs (AMD EPYC).", "Together these used 14 vCPU-minutes."]}}